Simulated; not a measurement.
{"formula": "CaSnRuO6", "space_group": "P-31c", "property": "magnetic ordering temperature, exchange couplings and magnons", "method": {"name": "r²SCAN linear response, with a classical Monte Carlo", "program": "The DFT code and UppASD 6.0.2"}, "notes": ["These values belong to the calculated collinear order, which may well not be the real one, and another order would have others.", "The spins are turned slightly, with all the electrons free to relax, and the energy is mapped on E = −Σ J e·e over pairs of unit vectors, so a positive J favours parallel spins.", "The Curie–Weiss temperature is much rougher than an ordering temperature, and can have the wrong sign where couplings compete.", "A coupling's neighbours are the number of such pairs that an atom of its first site has, on average.", "The values leave out spin–orbit coupling.", "The remaining notes are on the crystal's structure and ground state.", "Without a U, r²SCAN can turn an insulating oxide or halide with moments into a metal.", "The magnetic orders were compared without spin–orbit coupling, which is strong on Ru, and can change which is lowest.", "r²SCAN can give a metal moments that are too large, or that the real one lacks, and can choose the wrong order."], "caution": "Some of these results are doubtful; see the notes after them.", "values": {"curie_temperature_K": 178, "mean_field_temperature_K": 264, "curie_weiss_temperature_K": 264, "model_keeps_the_order": true, "magnon_bandwidth_meV": 103, "spin_wave_stiffness_meV_Å2": 169, "exchange_stiffness_pJ_per_m": 1.1, "mean_spins_with_what_they_induce_μB": {"Ru": 2.0}, "chief_couplings": [{"pair": "Ru–Ru", "distance_Å": 5.27, "neighbours": 6, "J_meV": 9.9}, {"pair": "Ru–Ru", "distance_Å": 5.77, "neighbours": 6, "J_meV": 3.9}, {"pair": "Ru–Ru", "distance_Å": 9.13, "neighbours": 6, "J_meV": -1.1}, {"pair": "Ru–Ru", "distance_Å": 9.43, "neighbours": 6, "J_meV": -0.27}, {"pair": "Ru–Ru", "distance_Å": 9.43, "neighbours": 6, "J_meV": -0.05}, {"pair": "Ru–Ru", "distance_Å": 10.55, "neighbours": 6, "J_meV": -1.1}]}, "structure": {"cell": {"a": 5.274, "c": 9.799}, "sites": [["Ca", "2b", 0, 0, 0], ["Sn", "2c", "1/3", "2/3", 0.25], ["Ru", "2d", "2/3", "1/3", 0.25], ["O", "12i", 0.0206, 0.3776, 0.6405]], "relaxed_in": "r²SCAN", "starting_structure": "a calculated one from the Alexandria database"}, "ground_state": {"method": "r²SCAN", "program": "dft", "energy_above_hull_meV_per_atom": 107, "magnetic_order": "ferromagnetic"}, "notes_on_the_results": {"notes": ["An oxide or a halide without a gap is often a false metal, whose couplings can be far from the real crystal's.", "In this calculation it is a metal.", "All of one atom's couplings add up to: Ru +68.2 meV. The model fades them out between 12 and 24 Å, and each sum is of the faded ones, though the chief couplings are given whole.", "In the model this order is stable against every small turn, so no spiral, canting or other order lies lower.", "The magnons are from linear spin-wave theory without anisotropy. Their stiffness is the geometric mean of three principal values that run from 140 to 250 meV Å². The higher magnons would be broadened by the electrons' spin flips.", "The response is on a k-mesh of 500 points, with a smearing of 0.1 eV.", "A metal's distant couplings converge slowly. In our test on 142 metals of up to 16 atoms, by the force theorem, a k-mesh 1.5 times as fine, with the couplings faded out by 36 Å, changed the mean-field temperature by a median 1%. It changed those stiffnesses and magnon speeds that we would give as values by a median 3%, and one in ten by over 14%, and it reversed the order's stability against small turns in 9 of the metals.", "The remaining notes are on the crystal's structure and ground state.", "The Ru ions lie on a symmetry axis and, by a rough count from the net moment, may have their d level partly filled. Uniform strains that split it led to no clearly lower state, but no run started from a Jahn–Teller distortion that alternates from ion to ion. So r²SCAN could have missed a gap that needs such a distortion, or an order of the orbitals or charges."]}, "run_times": {"this_property": ["r²SCAN single point (18 atoms, 75 k-points, spin-polarised, light settings): 11 s on 4 vCPUs (AMD EPYC).", "r²SCAN single point with exchange couplings (18 atoms, 500 k-points, spin-polarised): 5.5 min on 8 vCPUs (Intel Xeon).", "UppASD, classical Heisenberg Monte Carlo temperature scan with the model's ground state and spin waves (2 spins and 466 couplings per cell, supercells of some thousands of spins): 3.7 min on 2 vCPUs (AMD EPYC).", "Together these used 52 vCPU-minutes."]}}